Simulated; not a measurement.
{"formula": "CuBSe2", "space_group": "Pna2_1", "property": "Raman spectrum", "method": {"name": "harmonic modes at Γ, from force constants, Born charges and Raman tensors by perturbation theory in r²SCAN, with Placzek's formula for a powder's areas at 532 nm and 300 K, off resonance", "program": "The DFT code, with our own scripts for the modes, their symmetries and their areas", "known_error": "In our tests on 40 insulators, half of 110 measured Raman lines were met within 1.4%, and nine in ten within 7%; the line of largest area was the one that is measured strongest in 8 of 10 crystals (whose spectra we took from memory), and no efficiency was set against a measured one."}, "notes": ["Strongest means of largest area. Widths aren't calculated, and a narrow line may stand taller.", "Only a few kinds of bond are examined in naming a mode's motion, so it may also stretch others.", "Copper's filled 3d levels lie too high in r²SCAN, which often makes the gap far too narrow, so the electrons' response may be several times too large.", "Stability away from Γ wasn't calculated.", "The remaining notes are on the crystal's structure and ground state.", "r²SCAN puts Cu's and Ag's filled d levels too high, so such a compound's gap is typically 0.6 to 1.1 eV too narrow, and can close."], "caution": "Some of these results are doubtful; see the notes after them.", "structure": {"cell": {"a": 6.137, "b": 7.381, "c": 5.986}, "sites": [["Cu", "4a", 0.0876, 0.1257, 0], ["B", "4a", 0.0647, 0.6266, 0.0084], ["Se", "4a", 0.0577, 0.6044, 0.6558], ["Se", "4a", 0.1072, 0.144, 0.607]], "relaxed_in": "r²SCAN", "starting_structure": "a calculated one from the Alexandria database"}, "values": {"lines_allowed_by_symmetry": 45, "strongest_line_cm-1": 237, "strongest_line_percent_of_area": 12, "strongest_line_efficiency_1e-9_per_cm_per_sr": 360, "total_efficiency_1e-9_per_cm_per_sr": 3100, "lines": [{"frequency_cm-1": 73, "symmetry": "A2", "area_percent_of_strongest": 8, "kinetic_energy_and_motion": "Cu 58%, Se 41%"}, {"frequency_cm-1": 73, "symmetry": "B1", "area_percent_of_strongest": 3, "kinetic_energy_and_motion": "Cu 52%, Se 47%"}, {"frequency_cm-1": 78, "symmetry": "A1", "area_percent_of_strongest": 2, "kinetic_energy_and_motion": "Cu 54%, Se 45%"}, {"frequency_cm-1": 84, "symmetry": "A1", "area_percent_of_strongest": 2, "kinetic_energy_and_motion": "Cu 61%, Se 38%"}, {"frequency_cm-1": 90, "symmetry": "B2", "area_percent_of_strongest": 2, "kinetic_energy_and_motion": "Cu 61%, Se 38%"}, {"frequency_cm-1": 101, "symmetry": "A2", "area_percent_of_strongest": 6, "kinetic_energy_and_motion": "Cu 54%, Se 44%"}, {"frequency_cm-1": 104, "symmetry": "B1", "area_percent_of_strongest": 10, "kinetic_energy_and_motion": "Cu 57%, Se 42%"}, {"frequency_cm-1": 108, "symmetry": "A2", "area_percent_of_strongest": 21, "kinetic_energy_and_motion": "Cu 66%, Se 34%"}, {"frequency_cm-1": 119, "symmetry": "B2", "area_percent_of_strongest": 6, "kinetic_energy_and_motion": "Cu 76%, Se 23%"}, {"frequency_cm-1": 143, "symmetry": "A1", "area_percent_of_strongest": 33, "kinetic_energy_and_motion": "Se 75%, Cu 19%"}, {"frequency_cm-1": 144, "symmetry": "B1", "area_percent_of_strongest": 3, "kinetic_energy_and_motion": "Cu 53%, Se 42%"}, {"frequency_cm-1": 154, "symmetry": "A2", "area_percent_of_strongest": 1, "kinetic_energy_and_motion": "Se 88%"}, {"frequency_cm-1": 160, "symmetry": "B2", "area_percent_of_strongest": "<1", "kinetic_energy_and_motion": "Cu 67%, Se 31%"}, {"frequency_cm-1": 166, "symmetry": "A1", "area_percent_of_strongest": 3, "kinetic_energy_and_motion": "Cu 52%, Se 44%"}, {"frequency_cm-1": 172, "symmetry": "A2", "area_percent_of_strongest": 24, "kinetic_energy_and_motion": "Se 53%, Cu 44%"}, {"frequency_cm-1": 173, "symmetry": "B1", "area_percent_of_strongest": "<1", "kinetic_energy_and_motion": "Se 67%, Cu 29%"}, {"frequency_cm-1": 191, "symmetry": "B2", "area_percent_of_strongest": 1, "kinetic_energy_and_motion": "Se 85%"}, {"frequency_cm-1": 194, "symmetry": "A2", "area_percent_of_strongest": 8, "kinetic_energy_and_motion": "Se 74%, Cu 26%"}, {"frequency_cm-1": 197, "symmetry": "B1", "area_percent_of_strongest": 6, "kinetic_energy_and_motion": "Se 76%, Cu 24%"}, {"frequency_cm-1": 204, "symmetry": "A1", "area_percent_of_strongest": 14, "kinetic_energy_and_motion": "Se 73%, Cu 26%"}, {"frequency_cm-1": 206, "symmetry": "A1", "area_percent_of_strongest": 35, "kinetic_energy_and_motion": "Se 71%, Cu 28%"}, {"frequency_cm-1": 213, "symmetry": "B2", "area_percent_of_strongest": 5, "kinetic_energy_and_motion": "Se 87%"}, {"frequency_cm-1": 218, "symmetry": "B1", "area_percent_of_strongest": 13, "kinetic_energy_and_motion": "Se 63%, Cu 36%"}, {"frequency_cm-1": 223, "symmetry": "A1", "area_percent_of_strongest": 54, "kinetic_energy_and_motion": "Se 87%"}, {"frequency_cm-1": 228, "symmetry": "A2", "area_percent_of_strongest": 83, "kinetic_energy_and_motion": "Se 90%"}, {"frequency_cm-1": 229, "symmetry": "B1", "area_percent_of_strongest": 7, "kinetic_energy_and_motion": "Se 81%, Cu 18%"}, {"frequency_cm-1": 230, "symmetry": "B2", "area_percent_of_strongest": 40, "kinetic_energy_and_motion": "Se 83%, Cu 15%"}, {"frequency_cm-1": 233, "symmetry": "A2", "area_percent_of_strongest": 35, "kinetic_energy_and_motion": "Se 72%, Cu 28%"}, {"frequency_cm-1": 237, "symmetry": "A1", "area_percent_of_strongest": 100, "kinetic_energy_and_motion": "Se 78%, Cu 20%"}, {"frequency_cm-1": 239, "symmetry": "B2", "area_percent_of_strongest": 11, "kinetic_energy_and_motion": "Se 75%, Cu 24%"}, {"frequency_cm-1": 241, "symmetry": "A2", "area_percent_of_strongest": 10, "kinetic_energy_and_motion": "Se 88%"}, {"frequency_cm-1": 246, "symmetry": "B2", "area_percent_of_strongest": 2, "kinetic_energy_and_motion": "Se 95%"}, {"frequency_cm-1": 252, "symmetry": "B1", "area_percent_of_strongest": "<1", "kinetic_energy_and_motion": "Se 95%"}, {"frequency_cm-1": 470, "symmetry": "B2", "area_percent_of_strongest": 64, "kinetic_energy_and_motion": "B 95%; stretches B–Se"}, {"frequency_cm-1": 495, "symmetry": "B1", "area_percent_of_strongest": 6, "kinetic_energy_and_motion": "B 90%; stretches B–Se"}, {"frequency_cm-1": 512, "symmetry": "A2", "area_percent_of_strongest": 23, "kinetic_energy_and_motion": "B 94%; stretches B–Se"}, {"frequency_cm-1": 514, "symmetry": "A1", "area_percent_of_strongest": 80, "kinetic_energy_and_motion": "B 91%; stretches B–Se"}, {"frequency_cm-1": 534, "symmetry": "B2", "area_percent_of_strongest": 6, "kinetic_energy_and_motion": "B 96%; stretches B–Se"}, {"frequency_cm-1": 537, "symmetry": "A1", "area_percent_of_strongest": 28, "kinetic_energy_and_motion": "B 93%; stretches B–Se"}, {"frequency_cm-1": 547, "symmetry": "B1", "area_percent_of_strongest": 4, "kinetic_energy_and_motion": "B 96%; stretches B–Se"}, {"frequency_cm-1": 551, "symmetry": "A2", "area_percent_of_strongest": 60, "kinetic_energy_and_motion": "B 95%; stretches B–Se"}, {"frequency_cm-1": 551, "symmetry": "A1", "area_percent_of_strongest": 24, "kinetic_energy_and_motion": "B 95%; stretches B–Se"}, {"frequency_cm-1": 592, "symmetry": "A2", "area_percent_of_strongest": 13, "kinetic_energy_and_motion": "B 95%; stretches B–Se"}, {"frequency_cm-1": 608, "symmetry": "B1", "area_percent_of_strongest": 5, "kinetic_energy_and_motion": "B 94%; stretches B–Se"}, {"frequency_cm-1": 616, "symmetry": "B2", "area_percent_of_strongest": "<1", "kinetic_energy_and_motion": "B 94%; stretches B–Se"}], "optical_modes_by_where_symmetry_allows_them": {"Raman": "12A2", "Raman and infrared": "11A1 + 11B1 + 11B2"}, "mean_electronic_permittivity": 8.64}, "ground_state": {"method": "r²SCAN", "program": "dft", "energy_above_hull_meV_per_atom": 44, "magnetic_order": "none"}, "notes_on_the_results": {"notes": ["The line at 228 cm⁻¹ is 83% as strong as the strongest, so a small error could make them change places.", "In the vibration at 237 cm⁻¹, with the largest move of an atom taken as 0.1 Å, the first-order changes of length include −0.03 to +0.04 Å for B–Se (2.06 to 2.12 Å long, and changing most at 2.06) and −0.10 to +0.17 Å for Cu–Se (2.36 to 2.41 Å long, and changing most at 2.36).", "For the three strongest lines, the sites with at least 15% of the kinetic energy are: Se2 (40%), Se1 (38%) and Cu (20%) in the A1 line at 237 cm⁻¹; Se2 (82%) in the A2 line at 228 cm⁻¹; B (91%) in the A1 line at 514 cm⁻¹. An element's sites are numbered in the structure's order.", "With a least direct gap of only 2.13 eV in r²SCAN, the Raman strengths are rough, and in our test a gap of 1.2 eV gave ZnO the wrong strongest line. They grow fast as a gap narrows, so any error in the gap shows in them, and a laser of 2.33 eV that is near the real gap, or above it, gives other strengths, by resonance.", "Polar modes are given at their transverse frequencies, with only the Raman area that is scattered within about 15 cm⁻¹ of those. Their longitudinal and oblique waves scatter at other frequencies, up to 629 cm⁻¹, and are left out of the lines, the total and the shares."]}, "run_times": {"this_property": ["r²SCAN DFPT Γ-point phonons, permittivity and Born charges with their ground state (16 atoms, 72 k-points, further k-points of its own for the field's response): 2.1 min on 16 vCPUs (AMD EPYC).", "r²SCAN DFPT Raman tensors and χ⁽²⁾ with their ground state (16 atoms, 48 k-points, 180-point k-mesh for the density and further k-points of its own for the field's response): 14 min on 16 vCPUs (Intel Xeon).", "Together these used 4.3 vCPU-hours."]}}